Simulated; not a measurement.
{"formula": "NiSe2", "space_group": "Pa-3", "property": "sound speeds, the Debye temperature, and rough estimates of the thermal conductivity", "method": {"name": "Christoffel's equation for sound, starting from the crystal as relaxed in vdW-DF3-opt2", "program": "VASP 6.6.1", "run_in": "vdW-DF3-opt2", "by_quantity": ["Debye temperature, longitudinal speed of sound, transverse speed of sound: vdW-DF3-opt2, from the elastic constants"], "in_general": "The elastic constants, from strained cells in the ground state's own method, give the speeds and the Debye temperature. Cahill's model gives the conductivity of a glass, and Slack's formula a rough one for the crystal, with no scattering calculated and the anharmonicity guessed from Poisson's ratio. In our test on 51 measured crystals, with r²SCAN's elastic constants, Slack's was typically off by a factor of 2.6, either way. The ground state's own program gives the stresses. Our own scripts fit the elastic constants to them, and apply the published formulas."}, "values": {"longitudinal_sound_speed_of_a_polycrystal_in_km/s": 4.78, "shear_sound_speed_of_a_polycrystal_in_km/s": 2.51, "Debye_mean_of_the_sound_speeds_in_km/s": 2.81, "highest_sound_speed_in_any_direction_in_km/s": 4.83, "lowest_sound_speed_in_any_direction_in_km/s": 2.46, "acoustic_impedance_of_a_polycrystal_in_MRayl": 33.5, "Debye_temperature_from_the_elastic_constants_in_K": 324, "least_lattice_thermal_conductivity_at_300_K_by_Cahill's_model_in_W/(m_K)": 0.75, "lattice_thermal_conductivity_at_300_K_by_Slack's_formula_in_W/(m_K)": null}, "structure": {"cell": {"a": 5.898}, "sites": [["Ni", "4a", 0, 0, 0], ["Se", "8c", 0.3738, 0.3738, 0.3738]], "relaxed_in": "vdW-DF3-opt2", "starting_structure": "a measured one from the Crystallography Open Database"}, "notes_on_the_results": {"notes": ["Sound, from the elastic constants by VASP's vdW-DF3-opt2: in a polycrystal 4.78 km/s lengthwise and 2.51 in shear, from a bulk modulus of 101 GPa, a shear modulus of 44.2 GPa and a density of 7.01 g/cm³. Its acoustic impedance is 33.5 MRayl.", "The three waves' speeds in km/s are 4.83, 2.46 and 2.46 along a. Over all directions they range from 2.46 to 4.83.", "Debye temperature: 324 K, from a mean speed of 2.81 km/s, which is over the single crystal's directions and weights the slowest waves most.", "Cahill's model gives 0.75 W/(m K) at 300 K for the conductivity that its lattice would have as a glass, which is roughly the least that it could have.", "In vdW-DF3-opt2 it is a metal, whose electrons carry and scatter heat, so Slack's estimate is left out."]}, "run_times": {"this_calculation": ["The learned potential PET-OMat, finite-difference Hessian to precondition DFT's relaxation, 2 runs (12 atoms): 12 to 13 s each on 4 vCPUs (AMD EPYC).", "VASP, vdW-DF3-opt2 relaxation in a fixed cell for the elastic constants, 2 runs (12 atoms, 10×10×10 k-mesh, 3 steps): 29 to 42 min each on 16 vCPUs.", "Together these used 19 vCPU-hours."]}}